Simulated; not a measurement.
{"property": "how strain changes a point defect's energies", "host": "B2 NiAl", "formula": "NiAl", "defect": "a vacancy of Ni", "symbol": "v_Ni", "method": "Plane-wave PAW DFT, in a supercell of 128 sites with 6×6×6 k-points, Methfessel–Paxton smearing of 0.2 eV and the defect's own symmetry, at 0 K and without vibrations, dispersion or spin–orbit coupling. It started on that site and was rattled and relaxed, and no other site was searched. PBEsol relaxed the atoms to 0.005 eV/Å without strain, and to 0.01 at each strain of the series. r²SCAN and RPBE each moved the atoms again, without strain. Each method has its own lattice and elastic constants, and its cutoff's middle is 390 eV in PBEsol, 570 eV in r²SCAN and 390 eV in RPBE. Each relaxed cell was searched for lower electronic states of that symmetry. A strained one starts from the unstrained structure and magnetic order, so another form may come lower under strain. Dipoles come from the stress less the perfect supercell's, averaged over the defect's own symmetry.", "known_error": "On about 4×4×4 k-points the main method (PBEsol, or RPBE in Fe, Co and Ni) missed 63 measured volumes of solutes and vacancies in elemental metals by just over 25% of their mean size on average, with every clear sign right, which narrowly fails a mark that was set beforehand. It was worst in iron and for both vacancies that were checked, whose contractions came out about twice the measured ones. No compound was checked. The series' departures from straight lines depend on the k-mesh, and are unsure.", "definitions": "Strain and stress are positive in tension. The conventional cell's a lies along x and its b in the plane of x and y, and tensors are listed as xx, yy, zz, yz, xz and xy. The elastic dipole is minus the formation energy's slope in the strain, with the atoms' chemical potentials fixed. The relaxation volume is that energy's slope in the pressure, where 1 Å³ is 6.24 meV/GPa. It's the crystal's change of volume at a fixed number of sites. An atom's listed neighbours are only its nearest, and may leave out bonds that are over about a tenth longer. So these volumes and the series leave out the new site that a vacancy's atom may take elsewhere, which its formation volume and enthalpy would include. Under biaxial strain the crystal is a film on the named plane with a free face, and under uniaxial stress a bar along the named direction with free sides, both by linear elasticity.", "notes": [], "host_crystal": {"space_group": "Pm-3m", "a_b_c_Å": {"PBEsol": [2.862, 2.862, 2.862], "r²SCAN": [2.864, 2.864, 2.864], "RPBE": [2.916, 2.916, 2.916]}, "volume_per_atom_Å3": {"PBEsol": 11.72, "r²SCAN": 11.74, "RPBE": 12.4}, "bulk_modulus_GPa": {"PBEsol": 173, "r²SCAN": 176, "RPBE": 149}, "elastic_constants_in_PBEsol_GPa": {"C11": 225, "C12": 147, "C44": 128}}, "structure_in_PBEsol": {"point_group_within_0.04_Å": "m-3m", "in_words": "A site of Ni, which in the perfect crystal has 8 neighbours at a mean 2.48 Å, is empty, with 8 Al at 2.42 Å from its middle.", "nearest_atoms_Å": ["Al 1.40 1.40 1.40", "Al -1.40 1.40 1.40", "Al 1.40 1.40 -1.40", "Al -1.40 1.40 -1.40", "Al 1.40 -1.40 1.40", "Al -1.40 -1.40 -1.40", "Al -1.40 -1.40 1.40", "Al 1.40 -1.40 -1.40"]}, "elastic_dipole_eV": {"PBEsol": [-3.3, -3.3, -3.3, 0.0, 0.0, 0.0], "r²SCAN": [-3.3, -3.3, -3.3, 0.0, 0.0, 0.0], "RPBE": [-3.3, -3.3, -3.3, 0.0, 0.0, 0.0]}, "relaxation_volume_Å3": {"PBEsol": -3.1, "r²SCAN": -3.0, "RPBE": -3.5}, "slopes_of_the_formation_energy": {"meV_per_%_of_biaxial_strain": {"(0 0 1)": {"PBEsol": 23, "r²SCAN": 24, "RPBE": 22}}, "meV_per_%_of_strain_under_uniaxial_stress": {"[1 0 0]": {"PBEsol": 7, "r²SCAN": 7, "RPBE": 7}}}, "agreement_of_the_methods": "Each of the defect's volumes and slopes has 3 methods. Of the 2 that aren't close to zero, they agree on every sign, and their range is a median 10% of the largest size.", "series_in_PBEsol": {"hydrostatic_pressure": {"volume_change_%": [-1.5, 0.0, 1.5], "pressure_GPa": [2.68, 0.0, -2.5], "defect": {"change_in_formation_energy_meV": [-53, 0, 47], "mean_distance_from_an_empty_site_of_Ni_to_its_neighbours_Å": [2.405, 2.419, 2.433]}}, "biaxial_strain_on_(0 0 1)": {"strain_%": [-2.0, -1.0, 0.0, 1.0, 2.0], "stress_GPa": [-3.42, -1.75, 0.0, 1.86, 3.87], "volume_change_per_unit_strain": 0.69, "defect": {"change_in_formation_energy_meV": [-43, -22, 0, 25, 56], "mean_distance_from_an_empty_site_of_Ni_to_its_neighbours_Å": [2.403, 2.411, 2.419, 2.426, 2.433]}}, "uniaxial_stress_along_[1 0 0]": {"strain_%": [-1.0, 0.0, 1.0], "stress_GPa": [-1.16, 0.0, 1.02], "volume_change_per_unit_strain": 0.21, "defect": {"change_in_formation_energy_meV": [-6, 0, 8], "mean_distance_from_an_empty_site_of_Ni_to_its_neighbours_Å": [2.417, 2.419, 2.421]}}}, "run_times": ["PBEsol relaxation, in the DFT code (127 atoms): 20 s on 32 vCPUs (AMD EPYC).", "PBEsol relaxation and search for lower states of the perfect supercell, in the DFT code (128 atoms): 56 s on 32 vCPUs (AMD EPYC).", "PBEsol relaxation and search for lower states, in the DFT code (127 atoms): 73 s on 32 vCPUs (AMD EPYC).", "PBEsol relaxations and searches for lower states under strain of the perfect supercell, in the DFT code, 3 runs (128 atoms): 116 to 393 s each on 32 vCPUs (AMD EPYC).", "PBEsol relaxations and searches for lower states under strain, in the DFT code, 3 runs (127 atoms): 183 to 402 s each on 32 vCPUs (AMD EPYC).", "r²SCAN relaxation and search for lower states of the perfect supercell, in the DFT code (128 atoms): 123 s on 32 vCPUs (AMD EPYC).", "r²SCAN relaxation and search for lower states, in the DFT code (127 atoms): 190 s on 32 vCPUs (AMD EPYC).", "RPBE relaxation and search for lower states of the perfect supercell, in the DFT code (128 atoms): 76 s on 32 vCPUs (AMD EPYC).", "RPBE relaxation and search for lower states, in the DFT code (127 atoms): 94 s on 32 vCPUs (AMD EPYC)."]}